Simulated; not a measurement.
{"formula": "TbScO3", "space_group": "Pnma", "property": "relaxed structure and ground state", "method": {"name": "r²SCAN", "program": "VASP 6.6.1", "in_general": "The crystal is relaxed with density functional theory in VASP, a plane-wave PAW code, using r²SCAN, a meta-GGA functional, with spin. DFT starts from a learned potential's guess (PET-MAD or PET-OMat) where that lies near the starting structure, and from the starting structure too where the guess goes far. A few collinear magnetic orders are tried wherever a moment survives, and the relaxation keeps the starting symmetry unless such an order lowers it. All this is at 0 K, for perfectly ordered crystals, without zero-point energy, spin–orbit coupling, a Hubbard U or long-range dispersion forces. VASP gives the energies, forces and stresses, and our own optimiser moves the atoms and the cell, with the stress corrected for the finite cutoff.", "caveats": ["Holding 4f in the core leaves false steps in formation energy. Beyond La's own error against measurement, our sesquioxides in plain r²SCAN are bound too weakly by 0.4 eV for each Pr, 0.2 for Nd and 0.1 for Sm, Gd or Lu, and too strongly by 0.1 for Tb to Er and 0.25 for Tm.", "The steps are smaller in halides and alloys. The energy above competing phases mostly cancels these steps. A frozen 4f shell overstates the lanthanides' contraction. In our r²SCAN tests against measured cells, insulators' volumes were typically 2% too large with Pr or Nd and 1 to 2% too small with Dy to Tm, against 0.5% too large with Y, La or Lu.", "Tb's filled 4f level can really lie above the anions' bands, and narrow the gap greatly. Tb₂O₃'s measured optical gap is 3.8 eV (quoted by Gillen et al., arXiv:1208.0503), while in our test HSE06 gave 5.1 with that shell frozen.", "Our PAW files hold the 4f electrons of Tb in the core, as those of a trivalent ion, so its 4f moments and levels are left out unless a method treats that shell by name."]}, "notes": ["Tb is calculated as trivalent, with its 4f electrons held in the core, so their moment and levels are left out."], "values": {"volume_Å3_per_atom": 12.3, "density_g_per_cm3": 6.8, "band_gap_eV": 5.07, "least_direct_gap_eV": 5.07, "magnetic_order_without_4f_moments": "none"}, "structure": {"cell": {"a": 5.721, "b": 7.916, "c": 5.434}, "sites": [["Tb", "4c", 0.0622, 0.25, 0.4808], ["Sc", "4a", 0, 0, 0], ["O", "4c", 0.4462, 0.25, 0.6269], ["O", "8d", 0.1941, 0.5663, 0.6914]], "relaxed_in": "r²SCAN", "starting_structure": "a measured one from the Crystallography Open Database", "before_relaxation": {"space_group": "Pnma", "cell": {"a": 5.729, "b": 7.917, "c": 5.465}, "sites": [["Tb", "4c", 0.0595, 0.25, 0.4836], ["Sc", "4a", 0, 0, 0], ["O", "4c", 0.4449, 0.25, 0.6202], ["O", "8d", 0.2007, 0.5564, 0.6918]]}}, "measured": ["Measured at an unlisted temperature: a = 5.729 Å, b = 7.917 Å and c = 5.465 Å (Liferovich and Mitchell, Journal of Solid State Chemistry 177, 2188, 2004; COD 1534045). The relaxed volume is 0.7% smaller. In the measured cell, the relaxed fractional coordinates put every atom within 0.09 Å of its measured place."], "notes_on_the_results": {"notes": ["Relaxed TbScO₃: space group Pnma, 20 atoms in the primitive cell, 12.30 Å³ per atom, 6.80 g/cm³", "Neighbours: Tb has 8 O at 2.23 to 2.85 Å [1 more O at 3.37 Å]. Sc has 6 O (2 at 2.08, 2 at 2.10 and 2 at 2.12 Å) [ScO₆ octahedron]. O1 has 2 Sc at 2.12 Å and 2 Tb at 2.23 and 2.34 Å. O2 has 2 Sc at 2.08 and 2.10 Å and 3 Tb (1 at 2.27, 1 at 2.56 and 1 at 2.85 Å). The shortest Tb–Sc distance is 3.19 Å, Tb–Tb 3.80 Å and Sc–Sc 3.95 Å.", "Formation energy: −3.876 eV per atom, from hcp Tb (space group P6_3/mmc; taken without spin, though weak 5d moments would lower it by about 20 meV per atom), hcp Sc (space group P6_3/mmc, ferromagnetic in r²SCAN, unlike the real metal; the moments lower it by about 40 meV per atom) and O₂ molecules.", "Holding 4f in the core leaves false steps in formation energy. Beyond La's own error against measurement, our sesquioxides in plain r²SCAN are bound too weakly by 0.4 eV for each Pr, 0.2 for Nd and 0.1 for Sm, Gd or Lu, and too strongly by 0.1 for Tb to Er and 0.25 for Tm. The steps are smaller in halides and alloys. The energy above competing phases mostly cancels these steps. A frozen 4f shell overstates the lanthanides' contraction. In our r²SCAN tests against measured cells, insulators' volumes were typically 2% too large with Pr or Nd and 1 to 2% too small with Dy to Tm, against 0.5% too large with Y, La or Lu. Tb's filled 4f level can really lie above the anions' bands, and narrow the gap greatly. Tb₂O₃'s measured optical gap is 3.8 eV (quoted by Gillen et al., arXiv:1208.0503), while in our test HSE06 gave 5.1 with that shell frozen.", "Magnetism: no moments survive from a start with parallel spins. Tb's 4f moment is left out, since its 4f electrons are held in the core.", "Band gap (r²SCAN): 5.07 eV, direct, at Γ."]}, "run_times": {"this_calculation": ["VASP, r²SCAN single point, 2 runs (20 atoms): 8.3 min (90 k-points) and 12 min (24 k-points, spin-polarised, light settings) on 4 vCPUs (AMD EPYC).", "The learned potential PET-OMat, finite-difference Hessian to precondition DFT's relaxation (20 atoms): 10 s on 4 vCPUs (AMD EPYC).", "VASP, r²SCAN relaxation (20 atoms, 24 k-points, 2 steps): 2.8 min on 16 vCPUs (Intel Xeon).", "VASP, r²SCAN single point with band energies (20 atoms, 36 k-points, bands at 74 k-points): 5.2 min on 16 vCPUs (AMD EPYC).", "Together these used 3.5 vCPU-hours."]}}